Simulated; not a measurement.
{"formula": "MgIr3B", "space_group": "R-3m", "property": "Mössbauer parameters", "of": {"nucleus": "193Ir"}, "method": {"name": "r²SCAN", "program": "dft", "known_error": "These runs use's own PAW data, which differ from the ground state's."}, "notes": ["Spin–orbit coupling is left out, which can move the gradients at and beside Ir. In our tests it moved some heavy elements' by next to nothing, and Bi's in Bi₂Se₃ by over half."], "structure": {"cell": {"a": 5.558, "c": 15.454}, "sites": [["Mg", "6c", 0, 0, 0.1017], ["Ir", "18h", 0.1626, 0.8374, 0.4238], ["B", "6c", 0, 0, 0.3293]], "relaxed_in": "r²SCAN", "starting_structure": "a calculated one from the Alexandria database"}, "values": {"sites": {"Ir": {"isomer_shift_mm_per_s": 0.0, "quadrupole_splitting_mm_per_s": -3.64, "Vzz_1e21_V_per_m2": -21.9, "asymmetry": 0.71, "Vzz_axis": "at 34° to its shortest bond (to B)"}}}, "ground_state": {"method": "r²SCAN", "program": "dft", "energy_above_hull_meV_per_atom": 62, "magnetic_order": "none"}, "notes_on_the_results": {"notes": ["The parameters are for atoms at rest. Velocities are for the γ ray of 73 keV. The splitting has the sign of eQVzz, for the ground level's tabulated quadrupole moment Q of +751 mb (Stone, IAEA, INDC(NDS)-0833, 2021).", "By Löwdin's projections in the DFT code, Ir's d orbitals hold 8.04 electrons, and dxy + dx²−y² − (dxz + dyz)/2 − dz² is +0.14, with z along the axis of Vzz. These counts move charge from anions to cations, so they compare only between sites with like neighbours, and to about 0.03 electron. A positive imbalance makes Vzz more positive, but uneven p orbitals, which aren't counted, often outweigh it.", "The isomer shift is against Ir metal, from the density at the nucleus by a straight line that is fitted to the measured shifts of 7 sites. So few sites make the known error itself unsure, and five of them are complex ions, which we calculated in salts of our own choice."]}, "run_times": {"this_property": ["r²SCAN single point with electric field gradients (10 atoms, 15×15×15 k-mesh): 81 s on 4 vCPUs (Intel Xeon).", "r²SCAN single point with electric field gradients on a coarser k-mesh as a check (10 atoms, 12×12×12 k-mesh): 44 s on 4 vCPUs (Intel Xeon).", "r²SCAN single point (10 atoms, 9×9×9 k-mesh): 40 s on 4 vCPUs (Intel Xeon).", "Together these used 11 vCPU-minutes."]}}